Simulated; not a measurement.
{"formula": "CsNiH3", "space_group": "P6_3/mmc", "property": "Bader charges", "method": {"name": "r²SCAN, with Bader's analysis of the density", "program": "our DFT code", "known_error": "In our tests on over 100 crystals, our DFT code's and VASP's mean charges of an element differed by 0.01 e in the median, and by about 0.3 e at most, in perchlorates, where our DFT code's match a calculation with all the electrons."}, "notes": ["A Bader charge is not an oxidation state: in a salt it's usually smaller, and in an alloy it also counts how the atoms share the space.", "Our own script averages the atoms' charges, and gives any maximum of the density on a bond between two like atoms of a non-metal or metalloid to those atoms.", "The remaining notes are on the crystal's structure and ground state.", "r²SCAN can choose the wrong magnetic order, or give one to a crystal that really has none."], "caution": "The crystal's structure or ground state is in some doubt; see the notes after the results.", "values": {"mean_charges_e": {"Cs": 0.78, "Ni": 0.43, "H": -0.4}, "mean_basin_volumes_Å3": {"Cs": 38.0, "Ni": 12.7, "H": 8.9}}, "structure": {"cell": {"a": 6.197, "c": 4.658}, "sites": [["Cs", "2c", "1/3", "2/3", 0.25], ["Ni", "2a", 0, 0, 0], ["H", "6h", 0.8869, 0.7738, 0.25]], "relaxed_in": "r²SCAN", "starting_structure": "a calculated one, made by putting other elements into a structure from the Materials Project or the Crystallography Open Database and relaxing it with the learned potential PET-OMat"}, "ground_state": {"method": "r²SCAN", "program": "our DFT code", "energy_above_hull_meV_per_atom": 0, "magnetic_order": "antiferromagnetic"}, "notes_on_the_results": {"notes": ["The remaining notes are on the crystal's structure and ground state.", "Without a U, the gap in r²SCAN of a compound with moments on an open d shell can be several times too narrow."]}, "run_times": {"this_property": ["Our DFT code, r²SCAN single point with Bader charges (10 atoms, 288 k-points, spin-polarised): 46 s on 4 vCPUs (Intel Xeon)."]}}